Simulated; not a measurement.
{"formula": "Rb2Co2PdS4", "space_group": "C2/m", "property": "a calculation that gave no result", "of": {"calculation": "magnetocrystalline anisotropy", "settings": {"functional": "r2SCAN", "self-consistent": false}}, "method": {"name": "magnetocrystalline anisotropy, for the crystal as relaxed in r²SCAN", "program": "dft"}, "notes": ["The remaining notes are on the crystal's structure and ground state.", "r²SCAN's large moments can open a gap in a chalcogenide or pnictide of Fe, Co or Ni that is really a metal, as FeSe is, though a real gap may also be over twice as wide.", "r²SCAN can choose the wrong magnetic order, or give one to a crystal that really has none."], "caution": "The crystal's structure or ground state is in some doubt; see the notes after the results.", "structure": {"cell": {"a": 6.11, "b": 13.912, "c": 5.702, "beta": 120.06}, "sites": [["Rb", "4g", 0, 0.3374, 0], ["Co", "2a", 0, 0, 0], ["Co", "2c", 0, 0, 0.5], ["Pd", "2d", 0, 0.5, 0.5], ["S", "8j", 0.153, 0.1067, 0.3313]], "relaxed_in": "r²SCAN", "starting_structure": "a calculated one from the Open Quantum Materials Database"}, "ground_state": {"method": "r²SCAN", "program": "dft", "energy_above_hull_meV_per_atom": 35, "magnetic_order": "antiferromagnetic", "kind_of_order_is_decided_in_this_method": false}, "notes_on_the_results": {"notes": ["The anisotropy is not settled, since the spins' response to spin–orbit coupling comes out unstable. An unstable response may be the method's fault, or the calculated collinear order may be no minimum.", "The remaining notes are on the crystal's structure and ground state.", "The magnetic order is undecided, since the lowest states are too close to rank with confidence.", "The gap depends on the order: in r²SCAN and on the same k-points, another state, with a net moment of 2.0 μB per formula unit, has a gap that is 0.26 eV narrower."]}, "run_times": {"this_calculation": ["r²SCAN single point with force-theorem magnetic anisotropy, stopped by an error, 3 runs (18 atoms, 60 k-points, spin-polarised): 2.4 to 7.5 min each on 16 vCPUs (Intel Xeon), summing to 12 min."]}}